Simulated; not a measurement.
{"formula": "C8H8Ag2CoN6O11", "space_group": "P-1", "property": "magnetic ground state among collinear orders", "method": {"name": "r²SCAN+rVV10", "program": "dft", "known_error": "On insulators without a U in our tests, it told rightly whether a magnet has a net moment or is an antiferromagnet in 124 of 135, missed measured ordered moments by 0.4 μB on average, and gave an order to 9 of 22 that really have none. Its competing phases and elements may have used any of our builds. Put on one zero, their energies agreed within 0.13 meV per atom in nine of ten, but about one magnetic run in fifty ended in another state."}, "notes": ["The moments are spins alone, and a site's is that within a sphere whose radius is about 0.4 of its atom's shortest bond.", "A label such as O2 counts that element's sites, in the structure's order.", "Without a U, the gap in r²SCAN+rVV10 of a compound with moments on an open d shell can be several times too narrow."], "caution": "Some of these results are doubtful; see the notes after them.", "values": {"magnetic_order": "antiferromagnetic", "kind_of_order_is_decided_in_this_method": true, "net_moment_μB_per_formula_unit": 0.0, "site_moments_μB": {"Co": [2.59, -2.59], "O2": [0.03, -0.03]}, "list_of_orders": [{"order": "spins opposed in all of the Co–Co pairs at 3.95 Å, all at 6.12 Å, none at 8.64 Å and all at 10.36 Å", "energy_meV_per_magnetic_atom": -1.5}, {"order": "spins opposed in all of the Co–Co pairs at 3.95 Å, all at 6.12 Å, all at 8.64 Å and none at 10.36 Å", "energy_meV_per_magnetic_atom": -1.5}, {"order": "spins opposed in all of the Co–Co pairs at 3.95 Å, all at 6.12 Å, none at 8.64 Å and none at 10.36 Å", "energy_meV_per_magnetic_atom": -1.5}, {"order": "spins opposed in all of the Co–Co pairs at 3.95 Å, all at 6.12 Å, all at 8.64 Å and all at 10.36 Å", "energy_meV_per_magnetic_atom": -1.5}, {"order": "the ground state's order (spins opposed in all of the Co–Co pairs at 3.95 Å, none at 6.12 Å, none at 8.64 Å and all at 10.36 Å)", "energy_meV_per_magnetic_atom": -1.4}, {"order": "parallel spins", "energy_meV_per_magnetic_atom": 0}]}, "structure": {"cell": {"a": 6.119, "b": 8.637, "c": 14.129, "alpha": 75.15, "beta": 90.24, "gamma": 89.2}, "sites": [["Ag", "2i", 0.123, 0.0676, 0.3946], ["Ag", "2i", 0.2012, 0.4886, 0.7599], ["Co", "2i", 0.0353, 0.9447, 0.1439], ["C", "2i", 0.167, 0.2711, 0.0701], ["C", "2i", 0.1835, 0.2451, 0.1766], ["C", "2i", 0.2093, 0.3989, 0.9905], ["C", "2i", 0.2847, 0.5604, 0.9883], ["C", "2i", 0.3704, 0.4783, 0.3868], ["C", "2i", 0.3815, 0.1602, 0.5866], ["C", "2i", 0.4652, 0.7845, 0.4959], ["C", "2i", 0.4723, 0.6548, 0.5787], ["O", "2i", 0.0328, 0.755, 0.2655], ["O", "2i", 0.1359, 0.1057, 0.2257], ["O", "2i", 0.1883, 0.4755, 0.4352], ["O", "2i", 0.1997, 0.2367, 0.5802], ["O", "2i", 0.2389, 0.3583, 0.2123], ["O", "2i", 0.2889, 0.9852, 0.8297], ["O", "2i", 0.3124, 0.6615, 0.911], ["O", "2i", 0.3221, 0.5873, 0.0741], ["O", "2i", 0.3503, 0.8813, 0.1122], ["O", "2i", 0.4105, 0.5906, 0.3156], ["O", "2i", 0.4384, 0.0439, 0.6546], ["N", "2i", 0.0867, 0.2026, 0.9381], ["N", "2i", 0.0893, 0.153, 0.0348], ["N", "2i", 0.1596, 0.3511, 0.9095], ["N", "2i", 0.1696, 0.7866, 0.5795], ["N", "2i", 0.2749, 0.8617, 0.4991], ["N", "2i", 0.2856, 0.6614, 0.6282], ["H", "2i", 0.0446, 0.2355, 0.6745], ["H", "2i", 0.1767, 0.7028, 0.2856], ["H", "2i", 0.1826, 0.3763, 0.4949], ["H", "2i", 0.2878, 0.4869, 0.1369], ["H", "2i", 0.306, 0.8698, 0.859], ["H", "2i", 0.3318, 1.0053, 0.7585], ["H", "2i", 0.3761, 0.7748, 0.1032], ["H", "2i", 0.4868, 0.9242, 0.1313]], "relaxed_in": "r²SCAN+rVV10", "starting_structure": "a measured one from the Crystallography Open Database"}, "ground_state": {"method": "r²SCAN+rVV10", "program": "dft", "energy_above_hull_meV_per_atom": 182}, "notes_on_the_results": {"notes": ["By their coarse meshes of k-points, the list's energies can be several meV off.", "Spins are opposed in all of the Co–Co pairs at 3.95 Å. The spins form alternating (001) layers, 3.9 to 9.7 Å apart.", "This is the lowest state found from 17 collinear starts. The list's distances and energies, per Co, are from rougher runs with fewer k-points, on the structure relaxed from parallel spins. With the two compared states relaxed and with the full k-points, this state lies 1.4 meV per Co below parallel spins. The list leaves out further states, from −1.4 up."]}}